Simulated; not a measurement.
{"formula": "Co3Ni12Al", "space_group": "P4/mmm", "property": "relaxed structure and formation energy", "method": {"name": "r²SCAN", "program": "dft", "known_error": "On magnetic metals in our tests, it missed measured formation enthalpies by 0.08 eV per atom and volumes by 2% on average. Its competing phases and elements may have used any of our builds. Put on one zero, their energies agreed within 0.13 meV per atom in nine of ten, but about one magnetic run in fifty ended in another state."}, "notes": ["A learned potential took the relaxation's first steps, and DFT finished it. No distortion of lower symmetry was looked for, except any that an order of spins or orbitals brings, so the crystal may be unstable against one.", "The hull is built from a list of measured and predicted phases of these elements, in the same method. Most of those were relaxed by a learned potential and then loosely by DFT, which in a few left the potential's cell as it was.", "In our tests the cohesive energies of 22 transition metals missed by 0.4 eV per atom on average, and a compound carries its elements' errors in proportion.", "The states at the Fermi level are averaged over about 0.1 eV.", "A label such as Co1 counts that element's sites, in the structure's order.", "The formation energy is relative to ferromagnetic fcc Co (lower in r²SCAN than its usual form), ferromagnetic fcc Ni and fcc Al.", "Our list of phases has no other structure of this formula, so none was compared.", "r²SCAN puts the magnetic metals Cr, Fe and Co too low in energy beside many of their compounds, so one that has been made can seem unstable, most of all where that element is among its competing phases. In our tests, the formation energies of CoSb, Co₂P, Zr₂Co, HfCo₂, FeGe, FeSi and Cr₃Si lay about 0.1 to 0.2 eV per atom above measured ones, but those of Pt's alloys with Cr or Fe (CrPt₃, FePt, FePt₃ and Fe₃Pt) lay about as far below.", "r²SCAN can give a metal moments that are too large, or that the real one lacks, and can choose the wrong order."], "structure": {"cell": {"a": 3.488, "c": 14.093}, "sites": [["Co", "1a", 0, 0, 0], ["Co", "2g", 0, 0, 0.2486], ["Ni", "1c", 0.5, 0.5, 0], ["Ni", "1d", 0.5, 0.5, 0.5], ["Ni", "2h", 0.5, 0.5, 0.249], ["Ni", "4i", 0, 0.5, 0.1243], ["Ni", "4i", 0, 0.5, 0.3724], ["Al", "1b", 0, 0, 0.5]], "relaxed_in": "r²SCAN", "before_relaxation": {"source": "a calculated one, made by putting other elements into a structure from the Materials Project or the Crystallography Open Database and relaxing it with the learned potential PET-OMat", "space_group": "P4/mmm", "cell": {"a": 3.519, "c": 14.094}, "sites": [["Co", "1a", 0, 0, 0], ["Co", "2g", 0, 0, 0.2484], ["Ni", "1c", 0.5, 0.5, 0], ["Ni", "1d", 0.5, 0.5, 0.5], ["Ni", "2h", 0.5, 0.5, 0.2481], ["Ni", "4i", 0, 0.5, 0.1241], ["Ni", "4i", 0, 0.5, 0.3714], ["Al", "1b", 0, 0, 0.5]]}}, "values": {"formation_energy_eV_per_atom": -0.093, "energy_above_hull_meV_per_atom": 23, "cohesive_energy_eV_per_atom": 4.69, "band_gap_eV": 0.0, "states_at_fermi_level_per_eV_per_atom": 0.87, "unenhanced_sommerfeld_coefficient_mJ_per_K2_per_mol_of_atoms": 2.04, "density_g_per_cm3": 8.8, "volume_Å3_per_atom": 10.71, "magnetic_order": "ferromagnetic", "kind_of_order_is_decided_in_this_method": true, "net_moment_μB_per_formula_unit": 13.66, "dimensions_of_bonding": 3, "is_polar": false, "nearest_neighbours_Å": {"Ni–Ni": 2.46, "Co–Ni": 2.47, "Ni–Al": 2.47}, "neighbours": {"Co1 and Co2": "12 Ni at 2.47 Å [cuboctahedron]", "Ni1, Ni3 and Ni4": "4 Co at 2.47 Å and 8 Ni at 2.46 to 2.48 Å [cuboctahedron]", "Ni2": "4 Al at 2.47 Å and 8 Ni at 2.50 Å [cuboctahedron]", "Ni5": "8 Ni (2 at 2.46, 4 at 2.47 and 2 at 2.50 Å), 2 Co at 2.47 Å and 2 Al at 2.50 Å [cuboctahedron]", "Al": "12 Ni (4 at 2.47 and 8 at 2.50 Å) [cuboctahedron]"}, "shortest_distances_of_other_pairs_Å": {"Co–Co": 3.49, "Al–Al": 3.49, "Co–Al": 3.54}, "lowest_mixture_of_other_formulas": [{"formula": "CoNi8", "space_group": "I4/mmm", "share_of_atoms": 0.482, "formation_energy_eV_per_atom": -0.007, "structure_is_from": "Alexandria"}, {"formula": "CoNi", "space_group": "Pmma", "share_of_atoms": 0.268, "formation_energy_eV_per_atom": -0.024, "structure_is_from": "our own calculations"}, {"formula": "Ni3Al", "space_group": "Pm-3m", "share_of_atoms": 0.25, "formation_energy_eV_per_atom": -0.424, "structure_is_from": "the Materials Project"}], "energy_above_that_mixture_meV_per_atom": 23}, "run_times": {"relaxation_and_ground_state": ["The learned potential PET-OMat, first guess at the structure, which DFT may not use (16 atoms): 7 s on 4 vCPUs (Intel Xeon).", "r²SCAN single point, 2 runs (16 atoms, spin-polarised): 17 s (50 k-points) and 29 s (256 k-points, light settings) on 4 vCPUs (AMD EPYC).", "r²SCAN single point, 3 runs (spin-polarised): from 30 s (16 atoms, 1,200 k-points) to 73 s (32 atoms, 128 k-points, light settings) on 16 vCPUs (AMD EPYC), summing to 2.7 min.", "r²SCAN relaxation (16 atoms, 256 k-points, spin-polarised, 4 steps): 17 s on 16 vCPUs (AMD EPYC).", "r²SCAN single point, 18 runs (16 atoms, 256 k-points, light settings): from 17 s to 50 s (spin-polarised) on 4 vCPUs (Intel Xeon), summing to 11 min.", "r²SCAN single point, 24 runs (spin-polarised): from 20 s (16 atoms, 256 k-points, light settings) to 2.6 min (32 atoms, 784 k-points) on 16 vCPUs, summing to 25 min.", "r²SCAN single point, 6 runs (32 atoms, 128 k-points, spin-polarised, light settings): 96 s to 3.3 min each on 16 vCPUs, summing to 13 min.", "r²SCAN relaxation, 4 runs (spin-polarised): from 18 s (16 atoms, 256 k-points, 5 steps) to 55 s (32 atoms, 128 k-points, 4 steps) on 16 vCPUs, summing to 2.8 min.", "r²SCAN single point with band energies (16 atoms, 1,568 k-points, bands at 141 k-points, spin-polarised): 65 s on 16 vCPUs (AMD EPYC).", "Together these used 13 vCPU-hours."]}}